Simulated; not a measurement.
{"formula": "C2H4N2O4", "space_group": "P-1", "property": "spin–orbit splittings at the band edges", "method": {"name": "r²SCAN with spin–orbit coupling", "program": "dft", "known_error": "In our tests on 11 semiconductors with no atom heavier than tellurium, r²SCAN's split-off energies were typically 5% under the measured ones (in Carrier and Wei, arXiv:cond-mat/0403409), while its gaps are usually too narrow, and its spin splittings have had only one test against measurement (Sakano et al., arXiv:1205.3005)."}, "notes": ["The bands, and so the gap, were made self-consistent with spin–orbit coupling, with no atom moved.", "The crystal has an inversion, which with time reversal keeps every level twofold, so no band's spins are split.", "Coordinates of k are in the reciprocal axes of the conventional cell.", "The remaining notes are on the crystal's structure and ground state.", "In a crystal of molecules, the gap in r²SCAN+rVV10 was typically 35 to 45% narrower than by G₀W₀ in our tests."], "values": {"r²SCAN_gap_without_the_coupling_eV": 4.2, "r²SCAN_gap_with_the_coupling_eV": 4.2, "valence_top_at": "zone-boundary point k = (0.5, 0, −0.5)", "conduction_bottom_at": "near k = (0.33, 0.46, −0.42)", "valence_spin_splitting_meV": 0, "valence_spin_splitting_coefficient_α_eV_Å": 0, "conduction_spin_splitting_meV": 0, "conduction_spin_splitting_coefficient_α_eV_Å": 0}, "structure": {"cell": {"a": 7.41, "b": 7.492, "c": 8.301, "alpha": 80.45, "beta": 89.43, "gamma": 79.12}, "sites": [["C", "2i", 0.2171, 0.0618, 0.4154], ["C", "2i", 0.263, 0.1325, 0.1324], ["C", "2i", 0.2316, 0.6496, 0.1512], ["C", "2i", 0.282, 0.4968, 0.4247], ["H", "2i", 0.0951, 0.6134, 0.5882], ["H", "2i", 0.1148, 0.1772, 0.1191], ["H", "2i", 0.1476, 0.7788, 0.0943], ["H", "2i", 0.1971, 0.5361, 0.0992], ["H", "2i", 0.3314, 0.2495, 0.1258], ["H", "2i", 0.3157, 0.0489, 0.0409], ["H", "2i", 0.3768, 0.6545, 0.1391], ["H", "2i", 0.3997, 0.83, 0.5436], ["O", "2i", 0.0906, 0.1904, 0.4147], ["O", "2i", 0.1025, 0.055, 0.7351], ["O", "2i", 0.1699, 0.4306, 0.8382], ["O", "2i", 0.1827, 0.6316, 0.3213], ["O", "2i", 0.3106, 0.0139, 0.2883], ["O", "2i", 0.3111, 0.8095, 0.8097], ["O", "2i", 0.388, 0.2661, 0.7186], ["O", "2i", 0.4125, 0.3854, 0.3933], ["N", "2i", 0.2046, 0.5108, 0.5769], ["N", "2i", 0.2293, 0.9358, 0.709], ["N", "2i", 0.2593, 0.3937, 0.7197], ["N", "2i", 0.2925, 0.9364, 0.5519]], "relaxed_in": "r²SCAN+rVV10", "starting_structure": "a measured one from the Crystallography Open Database"}, "ground_state": {"method": "r²SCAN+rVV10", "program": "dft", "energy_above_hull_meV_per_atom": 475, "magnetic_order": "none"}, "notes_on_the_results": {"notes": ["Without the coupling, neither edge is a threefold level that lies clear of the other bands, so no split-off energy is given.", "The remaining notes are on the crystal's structure and ground state.", "Its volume ends 6% smaller than in the measured structure from which it began. The calculation leaves out thermal and zero-point expansion."]}, "run_times": {"this_property": ["r²SCAN single point, 2 runs (48 atoms): 7 s (3×3×3 k-mesh) and 21 s (96 k-points) on 16 vCPUs.", "r²SCAN single point with band energies, 3 runs (48 atoms, 3×3×3 k-mesh): from 7 s (bands at 15 k-points) to 23 s (bands at 115 k-points) on 16 vCPUs (AMD EPYC), summing to 44 s.", "r²SCAN+SOC single point with band energies (48 atoms, 3×3×3 k-mesh, with a search for the band edges over many further k-points): 18 s on 16 vCPUs (AMD EPYC).", "Together these used 24 vCPU-minutes."]}}